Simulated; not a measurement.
{"material": "amorphous Al₇₉B₂₁ oxide", "family": "silicate glasses and oxynitrides", "design": {"base": "Al", "second": "B", "second_percent": 21, "third": null, "third_percent": 0, "fourth": null, "fourth_percent": 0, "nitrogen": 0}, "nominal_atomic_percent": {"Al": 31.6, "B": 8.4, "O": 60.0}, "method": "One cell of this glass, which learned potentials quenched from the melt and DFT then relaxed. One cell's values scatter about the glass's. Springs kept the hot anions from pairing. So fast a quench leaves more disorder than a real glass has, and the composition may really crystallise or unmix. VASP then calculated the cells in r²SCAN+rVV10 at one k-point, without spin. A learned potential proposes how the ions follow a strain or a field, and directions in which it slides are pinned. That can leave one cell's modulus a fifth too high. The moduli are Voigt's averages, an upper bound. Neighbours are counted within 1.32 times the cation's usual distance to its three nearest anions, and their means are over the cations. The mean bond length averages each kind of bond's median. The formation energy is from the elements' crystals and molecules, with no correction. The electrons' responses are plain r²SCAN's. The spectrum is of independent electrons on a finer mesh, with the empty bands raised by HSE06's shift. Tauc's line is fitted where α is 30,000 to 200,000 per cm, and no gap is given where it ends well below the cells' lowest transitions. The index is at 633 nm, from ε∞ in a finite field, with that spectrum's dispersion.", "check_against_measurements": {"summary": "Against measurements on dense films and bulk glasses of oxides and oxynitrides, this method's mean error, and its root-mean-square error in a change, were: density 1% low and 5% (45 cases); Young's modulus 18% low and 21% (29 cases); index 1% high and 3% (34 cases); dielectric constant κ 3% low and 37% (76 cases); Tauc gap 13% low and 23% (31 cases, and 1 with no value). Over amorphous materials of all sorts, they were 1% high and 2% for 50 bond lengths, and 1% high and 13% for 53 coordination numbers. No formation energy or thermal conductivity was compared.", "properties": {"density": {"bar": "met", "least_change_taken_as_resolved": "12%"}, "Young's modulus": {"bar": "missed, with an error in a change of 21% (23% among films), against a bar of 11% and 64% for predicting no change", "least_change_taken_as_resolved": "26%"}, "refractive index": {"bar": "missed, with an error in a change of 4.1% among films, against a bar of 3.5% and 19% for predicting no change", "least_change_taken_as_resolved": "7%"}, "dielectric constant κ": {"bar": "missed, with an error in a change of 37% (45% among films), against a bar of 15% and 90% for predicting no change", "least_change_taken_as_resolved": "57%"}, "Tauc gap": {"bar": "missed, with an error in a change of 23%, against a bar of 9% and 39% for predicting no change", "least_change_taken_as_resolved": "26%"}, "mean bond length": {"bar": "missed, with an error in a change of 2.7% among films, against a bar of 2% and 22% for predicting no change", "least_change_taken_as_resolved": "4%"}, "mean coordination number": {"bar": "missed, with an error in a change of 13% (15% among films), against a bar of 10% and 69% for predicting no change", "least_change_taken_as_resolved": "17%"}}}, "atoms_in_the_cell": {"Al": 32, "B": 8, "O": 60}, "density_g_per_cm3": 3.18, "youngs_modulus_gpa": 168.966, "mean_coordination": 4.45, "mean_bond_length_angstrom": 1.767, "formation_energy_ev_per_atom": -3.084, "bulk_modulus_gpa": 131.289, "shear_modulus_gpa": 65.72, "failures": [], "structure_from_the_learned_potential": {"cubic_cell_side_angstrom": 10.006, "positions_angstrom": {"Al": [[4.484, 7.982, 5.924], [5.914, 7.888, 8.549], [9.039, 0.365, 0.434], [6.026, 0.706, 9.586], [4.987, 2.723, 7.922], [3.298, 7.357, 9.02], [5.287, 2.092, 4.775], [9.726, 0.986, 5.636], [0.219, 7.102, 1.145], [0.937, 2.334, 0.353], [5.418, 9.604, 4.115], [6.97, 0.305, 2.264], [4.483, 4.883, 5.82], [2.442, 8.335, 3.166], [6.208, 4.035, 3.006], [2.238, 9.916, 0.538], [8.452, 7.525, 8.695], [4.747, 6.809, 3.272], [0.565, 3.099, 3.667], [0.841, 8.496, 8.548], [7.23, 5.085, 6.981], [3.811, 3.092, 1.042], [0.192, 0.04, 3.012], [8.407, 8.069, 3.295], [9.912, 7.929, 5.568], [6.734, 6.617, 1.279], [8.849, 2.35, 7.79], [3.117, 0.721, 7.68], [9.74, 4.763, 8.956], [1.627, 3.463, 7.301], [6.894, 3.253, 0.375], [6.658, 0.354, 6.769]], "B": [[2.022, 9.177, 5.867], [1.873, 5.847, 7.172], [8.911, 3.672, 1.677], [4.636, 8.753, 1.078], [2.687, 1.272, 3.936], [2.399, 5.527, 2.083], [8.937, 5.325, 4.738], [4.855, 4.958, 9.708]], "O": [[6.596, 2.371, 8.84], [4.463, 8.559, 9.648], [7.219, 6.758, 7.58], [3.343, 9.147, 1.698], [8.409, 4.09, 7.907], [8.626, 9.671, 2.144], [5.637, 1.768, 6.433], [1.943, 0.151, 3.626], [1.769, 7.976, 0.026], [2.208, 2.531, 3.981], [3.129, 4.383, 1.952], [2.973, 6.551, 2.883], [7.814, 4.844, 5.334], [1.18, 5.692, 1.556], [6.654, 9.563, 8.333], [6.174, 5.029, 0.155], [8.465, 6.927, 1.914], [1.919, 10.001, 8.738], [9.741, 1.582, 3.978], [3.091, 2.438, 7.185], [9.012, 6.76, 4.601], [3.278, 9.378, 6.403], [4.016, 1.02, 4.244], [4.105, 8.411, 4.062], [6.106, 5.73, 2.779], [2.667, 1.81, 0.688], [6.392, 1.147, 3.755], [5.514, 2.999, 1.674], [0.275, 2.48, 6.651], [5.131, 3.778, 4.452], [9.595, 6.404, 9.508], [0.675, 0.619, 1.231], [4.555, 7.387, 7.565], [5.857, 9.16, 5.782], [8.597, 4.012, 0.388], [9.349, 8.906, 9.537], [4.511, 1.07, 8.696], [1.097, 0.059, 6.268], [1.141, 3.621, 9.112], [4.806, 6.402, 5.085], [2.045, 7.089, 7.719], [7.047, 7.587, 9.855], [1.691, 8.029, 5.165], [9.534, 1.677, 9.292], [2.835, 5.0, 6.588], [9.269, 9.249, 4.579], [0.72, 8.269, 2.532], [5.168, 7.57, 1.673], [5.561, 9.925, 1.17], [4.366, 3.671, 9.421], [9.99, 4.588, 4.317], [7.888, 3.625, 2.561], [3.983, 5.94, 9.686], [5.564, 4.355, 7.106], [6.724, 8.7, 3.318], [0.706, 5.16, 7.302], [9.627, 8.004, 7.282], [0.18, 3.17, 1.876], [7.467, 1.322, 0.807], [8.263, 1.054, 6.666]]}}, "structure_relaxed_by_dft": {"cubic_cell_side_angstrom": 9.99, "positions_angstrom": {"Al": [[4.482, 7.971, 5.92], [5.892, 7.877, 8.545], [9.025, 0.37, 0.43], [6.009, 0.715, 9.577], [4.97, 2.718, 7.916], [3.283, 7.346, 9.011], [5.288, 2.09, 4.779], [9.707, 0.985, 5.616], [0.22, 7.091, 1.139], [0.942, 2.331, 0.345], [5.412, 9.589, 4.108], [6.966, 0.304, 2.264], [4.476, 4.877, 5.811], [2.433, 8.315, 3.177], [6.199, 4.022, 3.004], [2.236, 9.898, 0.535], [8.427, 7.519, 8.679], [4.742, 6.795, 3.274], [0.574, 3.096, 3.656], [0.83, 8.473, 8.54], [7.214, 5.072, 6.972], [3.807, 3.076, 1.046], [0.198, 0.044, 2.997], [8.406, 8.058, 3.284], [9.897, 7.915, 5.557], [6.723, 6.601, 1.283], [8.851, 2.345, 7.77], [3.099, 0.725, 7.663], [9.722, 4.76, 8.935], [1.628, 3.468, 7.275], [6.898, 3.248, 0.388], [6.652, 0.351, 6.768]], "B": [[2.023, 9.171, 5.852], [1.861, 5.851, 7.151], [8.914, 3.683, 1.667], [4.625, 8.738, 1.087], [2.691, 1.266, 3.93], [2.393, 5.51, 2.084], [8.919, 5.314, 4.727], [4.841, 4.953, 9.697]], "O": [[6.569, 2.373, 8.843], [4.445, 8.547, 9.639], [7.204, 6.744, 7.567], [3.331, 9.134, 1.707], [8.395, 4.077, 7.887], [8.617, 9.652, 2.136], [5.641, 1.769, 6.433], [1.941, 0.144, 3.625], [1.759, 7.962, 0.037], [2.212, 2.528, 3.977], [3.126, 4.367, 1.953], [2.967, 6.535, 2.889], [7.79, 4.833, 5.322], [1.175, 5.681, 1.551], [6.645, 9.547, 8.332], [6.163, 5.019, 0.166], [8.456, 6.909, 1.909], [1.911, 9.98, 8.725], [9.727, 1.583, 3.957], [3.094, 2.442, 7.163], [8.994, 6.75, 4.594], [3.28, 9.367, 6.39], [4.023, 1.016, 4.232], [4.1, 8.399, 4.061], [6.096, 5.716, 2.783], [2.666, 1.8, 0.684], [6.394, 1.152, 3.755], [5.504, 2.987, 1.676], [0.28, 2.482, 6.624], [5.122, 3.772, 4.448], [9.59, 6.406, 9.48], [0.675, 0.617, 1.229], [4.54, 7.371, 7.556], [5.857, 9.145, 5.776], [8.601, 4.023, 0.376], [9.33, 8.89, 9.526], [4.497, 1.059, 8.676], [1.1, 0.071, 6.253], [1.14, 3.618, 9.084], [4.81, 6.394, 5.082], [2.03, 7.093, 7.711], [7.029, 7.566, 9.843], [1.69, 8.015, 5.145], [9.526, 1.674, 9.274], [2.827, 4.999, 6.567], [9.26, 9.237, 4.567], [0.713, 8.253, 2.53], [5.158, 7.554, 1.679], [5.556, 9.913, 1.174], [4.349, 3.66, 9.411], [9.973, 4.578, 4.303], [7.872, 3.626, 2.536], [3.963, 5.929, 9.676], [5.549, 4.347, 7.102], [6.72, 8.688, 3.312], [0.693, 5.161, 7.277], [9.606, 7.997, 7.268], [0.196, 3.164, 1.869], [7.464, 1.328, 0.811], [8.254, 1.049, 6.656]]}}, "run_times": ["melt and quench on the learned potential PET-MAD-S 1.6, 6 runs (100 atoms): 6,317 to 7,659 s each on 4 vCPUs (AMD EPYC).", "r²SCAN+rVV10 relaxation in VASP, 6 runs (100 atoms): 171 to 390 s each on 16 vCPUs (AMD EPYC, Intel Xeon).", "r²SCAN response to a field in VASP, 4 runs (100 atoms): 382 to 1,039 s each on 16 vCPUs (AMD EPYC, Intel Xeon).", "r²SCAN+rVV10 force constants in VASP, 4 runs (100 atoms): 320 to 530 s each on 16 vCPUs (AMD EPYC, Intel Xeon).", "r²SCAN+rVV10 elastic constants in VASP, 6 runs (100 atoms): 412 to 777 s each on 16 vCPUs (AMD EPYC, Intel Xeon).", "HSE06 levels in VASP, 4 runs (100 atoms): 84 to 112 s each on 16 vCPUs (AMD EPYC, Intel Xeon).", "r²SCAN optical spectrum in VASP, 4 runs (100 atoms): 263 to 402 s each on 16 vCPUs (AMD EPYC, Intel Xeon)."]}